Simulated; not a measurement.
{"formula": "SmScO3", "space_group": "Pnma", "property": "the elastic constants, and the bulk, shear and Young's moduli", "method": {"name": "small strains, starting from the crystal as relaxed in AM05", "program": "VASP 6.6.1", "run_in": "AM05", "as_run": ["VASP strained the relaxed crystal, in AM05."], "in_general": "The cell is strained slightly along each independent direction, its atoms are relaxed, and the elastic constants are read from the stresses, in the ground state's own method and magnetic order. The moduli are Hill's means for a dense polycrystal at 0 K. They say how a perfect crystal gives at first, and nothing of when it yields or breaks. Our DFT code, VASP or ABINIT gives the forces and stresses, and our own scripts fit the constants to them. Outside our DFT code they also relax the atoms, and they correct VASP's stress for its cutoff.", "caveats": ["Our PAW files hold the 4f electrons of Sm in the core, as those of a trivalent ion, so its 4f moments and levels are left out unless a method treats that shell by name."]}, "notes": ["VASP strained the relaxed crystal, in AM05."], "structure": {"cell": {"a": 5.746, "b": 7.941, "c": 5.487}, "sites": [["Sm", "4c", 0.0602, 0.25, 0.4816], ["Sc", "4a", 0, 0, 0], ["O", "4c", 0.4534, 0.25, 0.618], ["O", "8d", 0.1977, 0.5623, 0.6962]], "relaxed_in": "AM05", "starting_structure": "a measured one from the Crystallography Open Database"}, "values": {"bulk_modulus_in_GPa": 171, "shear_modulus_in_GPa": 85, "Young's_modulus_in_GPa": 219}, "notes_on_the_results": {"notes": ["Elastic constants in GPa (atoms relaxed under strains of about 1%, x along a and y in the plane of a and b): C₁₁ = 305, C₁₂ = 117, C₁₃ = 129, C₂₂ = 242, C₂₃ = 111, C₃₃ = 289, C₄₄ = 83.6, C₅₅ = 83.0, C₆₆ = 103.", "A polycrystal, by Hill's mean: bulk modulus 171 GPa, shear modulus 85.3 GPa, Young's modulus 219 GPa, Poisson's ratio 0.29."]}, "run_times": {"this_calculation": ["The learned potential PET-OMat, finite-difference Hessian to precondition DFT's relaxation, 7 runs (20 atoms): 9 to 10 s each on 4 vCPUs (Intel Xeon), summing to 68 s.", "VASP, AM05 relaxation in a fixed cell for the elastic constants, 7 runs (20 atoms, 72 k-points): from 2.4 min (2 steps) to 4.3 min (3 steps) on 32 vCPUs, summing to 21 min.", "Together these used 11 vCPU-hours."]}}